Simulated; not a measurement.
{"formula": "SrLa3Au4", "space_group": "P4/mmm", "property": "relaxed structure and formation energy", "method": {"name": "r²SCAN", "program": "our DFT code", "known_error": "On alloys and other crystals with few anions or none in our tests, it missed measured formation enthalpies by 0.05 eV per atom and volumes by 1.5% on average. Its competing phases and elements may have used any of our builds. Put on one zero, their energies agreed within 0.13 meV per atom in nine of ten, but about one magnetic run in fifty ended in another state."}, "notes": ["A learned potential took the relaxation's first steps, and DFT finished it. No distortion of lower symmetry was looked for, except any that an order of spins or orbitals brings, so the crystal may be unstable against one.", "The values with spin–orbit coupling rest on a further run, with no atom moved. All the others leave it out. In our tests on six compounds, our DFT code and VASP differed by 0.01 eV per atom on average in the coupling's effect on the formation energy.", "The hull is built from a list of measured and predicted phases of these elements, in the same method. Most of those were relaxed by a learned potential and then loosely by DFT, which in a few left the potential's cell as it was.", "In our tests the cohesive energies of 22 transition metals missed by 0.4 eV per atom on average, and a compound carries its elements' errors in proportion.", "The states at the Fermi level are averaged over about 0.1 eV.", "A label such as La1 counts that element's sites, in the structure's order.", "The formation energy is relative to fcc Sr (ferromagnetic in r²SCAN, unlike the real metal; the moments lower that metal by about 8 meV per Sr atom), double hcp La and fcc Au.", "Our list of phases has no other structure of this formula, so none was compared."], "structure": {"cell": {"a": 5.35, "c": 7.538}, "sites": [["Sr", "1a", 0, 0, 0], ["La", "1b", 0, 0, 0.5], ["La", "1c", 0.5, 0.5, 0], ["La", "1d", 0.5, 0.5, 0.5], ["Au", "4i", 0, 0.5, 0.2604]], "relaxed_in": "r²SCAN", "before_relaxation": {"source": "a calculated one from the Alexandria database", "space_group": "P4/mmm", "cell": {"a": 5.381, "c": 7.549}, "sites": [["Sr", "1a", 0, 0, 0], ["La", "1b", 0, 0, 0.5], ["La", "1c", 0.5, 0.5, 0], ["La", "1d", 0.5, 0.5, 0.5], ["Au", "4i", 0, 0.5, 0.2607]]}}, "values": {"formation_energy_eV_per_atom": -0.825, "energy_above_hull_meV_per_atom": 55, "cohesive_energy_eV_per_atom": 4.24, "band_gap_eV": 0.0, "states_at_fermi_level_per_eV_per_atom": 0.78, "unenhanced_sommerfeld_coefficient_mJ_per_K2_per_mol_of_atoms": 1.84, "density_g_per_cm3": 9.94, "volume_Å3_per_atom": 26.97, "magnetic_order": "none", "formation_energy_with_spin_orbit_eV_per_atom": -0.838, "band_gap_with_spin_orbit_eV": 0.0, "states_at_fermi_level_with_spin_orbit_per_eV_per_atom": 0.76, "dimensions_of_bonding": 3, "is_polar": false, "nearest_neighbours_Å": {"La–Au": 3.23, "Sr–Au": 3.32}, "neighbours": {"Sr": "8 Au at 3.32 Å and 6 La (2 at 3.77 and 4 at 3.78 Å)", "La1": "8 Au at 3.23 Å, 2 Sr at 3.77 Å and 4 La at 3.78 Å", "La2": "8 Au at 3.32 Å, 2 La at 3.77 Å and 4 Sr at 3.78 Å", "La3": "8 Au at 3.23 Å and 6 La (2 at 3.77 and 4 at 3.78 Å)", "Au": "6 La (4 at 3.23 and 2 at 3.32 Å), 2 Sr at 3.32 Å and 1 Au at 3.61 Å"}, "lowest_mixture_of_other_formulas": [{"formula": "LaAu", "space_group": "Cmcm", "share_of_atoms": 0.75, "formation_energy_eV_per_atom": -0.9, "structure_is_from": "the Materials Project"}, {"formula": "SrAu", "space_group": "P2_1/m", "share_of_atoms": 0.25, "formation_energy_eV_per_atom": -0.822, "structure_is_from": "the Materials Project"}], "energy_above_that_mixture_meV_per_atom": 55}, "notes_on_the_results": {"notes": ["No lower state came from starting with parallel or opposed spins."]}, "run_times": {"relaxation_and_ground_state": ["The learned potential PET-MAD, first guess at the structure, which DFT may not use (8 atoms): 11 s on 4 vCPUs (AMD EPYC).", "Our DFT code, r²SCAN single point, 12 runs: from 8 s (8 atoms, 150 k-points, light settings) to 56 s (16 atoms, 100 k-points, spin-polarised, light settings) on 4 vCPUs (AMD EPYC), summing to 3.9 min.", "Our DFT code, r²SCAN single point (16 atoms, 96 k-points, spin-polarised, light settings): 17 s on 16 vCPUs (AMD EPYC).", "Our DFT code, r²SCAN relaxation (8 atoms, 245 k-points, 4 steps): 8 s on 16 vCPUs (AMD EPYC).", "Our DFT code, r²SCAN single point with band energies (8 atoms, 216 k-points, bands at 100 k-points): 31 s on 4 vCPUs (AMD EPYC).", "Our DFT code, r²SCAN single point with density of states (8 atoms, 108 k-points, 864-point k-mesh for the density of states): 16 s on 4 vCPUs (AMD EPYC).", "Our DFT code, r²SCAN+SOC single point with density of states (8 atoms, 108 k-points, 864-point k-mesh for the density of states): 23 s on 16 vCPUs (AMD EPYC).", "Together these used 32 vCPU-minutes."]}}